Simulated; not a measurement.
{"formula": "LaYPd", "space_group": "P2_1/c", "property": "plasma frequency and Fermi velocity", "method": {"name": "r²SCAN", "program": "The DFT code and BoltzTraP2 26.3.1", "known_error": "In our tests on 28 metals, its plasma frequencies missed the measured ones by 13% in the median and were mostly too high, most of all in the magnets Fe and FeSn, at 1.7 and 2.6 times the measured."}, "notes": ["BoltzTraP2 interpolated the bands from 1243 irreducible k-points. The sums over the Fermi surface are at 300 K, without spin–orbit coupling. The plasma frequency is Drude's, unscreened. All electrons are taken to have one mean free path λ, which isn't calculated. Correlations that make electrons heavier are left out."], "structure": {"cell": {"a": 7.382, "b": 6.556, "c": 7.431, "beta": 107.71}, "sites": [["La", "4e", 0.1327, 0.1337, 0.3586], ["Y", "4e", 0.4254, 0.6666, 0.3016], ["Pd", "4e", 0.1846, 0.5846, 0.521]], "relaxed_in": "r²SCAN", "starting_structure": "a calculated one from the Alexandria database"}, "values": {"plasma_frequency_eV": 1.85, "rms_fermi_velocity_1e5_m_per_s": 2.01, "resistivity_times_mean_free_path_1e-16_ohm_m2": 31.7, "lowest_plasma_frequency_eV": 1.6, "highest_plasma_frequency_eV": 2.19, "resistivity_times_mean_free_path_along_best_axis_1e-16_ohm_m2": 23.5, "resistivity_times_mean_free_path_along_worst_axis_1e-16_ohm_m2": 41.5}, "ground_state": {"method": "r²SCAN", "program": "dft", "energy_above_hull_meV_per_atom": 44, "magnetic_order": "none"}, "notes_on_the_results": {"notes": ["The plasma frequency is 2.19 eV at 11° from the normal to the bc plane, 1.72 at 11° from c and 1.60 along b, with a root mean square of 1.85. On their own k-mesh, these sums have 0.93 states per eV and atom at the Fermi level.", "The resistivity times λ is 23.5 × 10⁻¹⁶ Ω m² at 13° from the normal to the bc plane, 35.6 at 13° from c and 41.5 along b, with a harmonic mean of 31.7."]}, "run_times": {"this_property": ["r²SCAN single point with band energies, 8 runs (12 atoms, 150 k-points): from 15 s (bands at 75 k-points) to 47 s (bands at 621 k-points) on 16 vCPUs (AMD EPYC), summing to 4.0 min.", "BoltzTraP2, band interpolation and Boltzmann transport, 4 runs (12 atoms, 10 bands): from 4 s (75 irreducible k-points) to 11 s (1,243 irreducible k-points) on 4 vCPUs (AMD EPYC), summing to 24 s.", "Together these used 66 vCPU-minutes."]}}